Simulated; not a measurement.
{"formula": "Pt6In2BP", "space_group": "I4mm", "property": "relaxed structure and formation energy", "method": {"name": "r²SCAN", "program": "our DFT code", "known_error": "On alloys and other crystals with few anions or none in our tests, it missed measured formation enthalpies by 0.05 eV per atom and volumes by 1.5% on average. Its competing phases and elements may have used any of our builds. Put on one zero, their energies agreed within 0.13 meV per atom in nine of ten, but about one magnetic run in fifty ended in another state."}, "notes": ["A learned potential took the relaxation's first steps, and DFT finished it. No distortion of lower symmetry was looked for, except any that an order of spins or orbitals brings, so the crystal may be unstable against one.", "The values with spin–orbit coupling rest on a further run, with no atom moved. All the others leave it out. In our tests on six compounds, our DFT code and VASP differed by 0.01 eV per atom on average in the coupling's effect on the formation energy.", "The hull is built from a list of measured and predicted phases of these elements, in the same method. Most of those were relaxed by a learned potential and then loosely by DFT, which in a few left the potential's cell as it was.", "In our tests the cohesive energies of 22 transition metals missed by 0.4 eV per atom on average, and a compound carries its elements' errors in proportion.", "The states at the Fermi level are averaged over about 0.1 eV.", "A label such as Pt1 counts that element's sites, in the structure's order.", "Our list of phases has no other structure of this formula, so none was compared."], "values": {"formation_energy_eV_per_atom": -0.442, "energy_above_hull_meV_per_atom": 78, "cohesive_energy_eV_per_atom": 5.29, "band_gap_eV": 0.0, "states_at_fermi_level_per_eV_per_atom": 0.29, "unenhanced_sommerfeld_coefficient_mJ_per_K2_per_mol_of_atoms": 0.69, "density_g_per_cm3": 13.98, "volume_Å3_per_atom": 17.13, "magnetic_order": "none", "formation_energy_with_spin_orbit_eV_per_atom": -0.4, "band_gap_with_spin_orbit_eV": 0.0, "states_at_fermi_level_with_spin_orbit_per_eV_per_atom": 0.32, "dimensions_of_bonding": 3, "is_polar": true, "nearest_neighbours_Å": {"Pt–B": 2.03, "Pt–P": 2.24, "Pt–In": 2.75}, "neighbours": {"Pt1": "1 P at 2.24 Å, 4 In at 2.75 Å and 4 Pt at 2.94 Å", "Pt2": "1 B at 2.03 Å and 4 In at 2.78 Å", "Pt3": "1 B at 2.18 Å, 1 P at 2.31 Å (B–Pt–P 121°), 5 Pt (2 at 2.71, 2 at 2.80 and 1 at 2.94 Å) and 2 In at 2.92 Å", "In": "8 Pt (2 at 2.75, 2 at 2.78 and 4 at 2.92 Å)", "B": "5 Pt (1 at 2.03 and 4 at 2.18 Å) [distorted BPt₅ square pyramid]", "P": "5 Pt (1 at 2.24 and 4 at 2.31 Å) [distorted PPt₅ square pyramid]"}, "shortest_distances_of_other_pairs_Å": {"In–In": 3.89}, "lowest_mixture_of_other_formulas": [{"formula": "Pt6In2B", "space_group": "Fm-3m", "share_of_atoms": 0.7, "formation_energy_eV_per_atom": -0.464, "structure_is_from": "Alexandria"}, {"formula": "PtP2", "space_group": "Pa-3", "share_of_atoms": 0.15, "formation_energy_eV_per_atom": -0.794, "structure_is_from": "the Materials Project"}, {"formula": "Pt3InB", "space_group": "R-3m", "share_of_atoms": 0.083, "formation_energy_eV_per_atom": -0.442, "structure_is_by_analogy": true}, {"formula": "Pt6In5B", "space_group": "P-62m", "share_of_atoms": 0.067, "formation_energy_eV_per_atom": -0.596, "structure_is_from": "our own calculations"}], "energy_above_that_mixture_meV_per_atom": 78}, "structure": {"cell": {"a": 5.502, "c": 11.318}, "sites": [["Pt", "2a", 0, 0, 0], ["Pt", "2a", 0, 0, 0.4686], ["Pt", "8c", 0.2459, 0.2459, 0.1975], ["In", "4b", 0, 0.5, 0.0057], ["B", "2a", 0, 0, 0.2893], ["P", "2a", 0, 0, 0.8022]], "relaxed_in": "r²SCAN", "before_relaxation": {"source": "a calculated one from the Alexandria database", "space_group": "I4mm", "cell": {"a": 5.553, "c": 11.4}, "sites": [["Pt", "2a", 0, 0, 0], ["Pt", "2a", 0, 0, 0.4656], ["Pt", "8c", 0.2462, 0.2462, 0.1962], ["In", "4b", 0, 0.5, 0.0042], ["B", "2a", 0, 0, 0.2862], ["P", "2a", 0, 0, 0.802]]}}, "notes_on_the_results": {"notes": ["The formation energy is relative to fcc Pt, tetragonal In, α-rhombohedral B and black P (measured enthalpies usually start from red P or else from white P, which lies higher).", "No lower state came from starting with parallel spins."]}, "run_times": {"relaxation_and_ground_state": ["The learned potential PET-MAD, first guess at the structure, which DFT may not use (10 atoms): 9 s on 4 vCPUs (Intel Xeon).", "Our DFT code, r²SCAN single point, 5 runs (10 atoms): from 11 s (75 k-points, spin-polarised) to 25 s (600 k-points) on 4 vCPUs (Intel Xeon), summing to 94 s.", "Our DFT code, r²SCAN relaxation (10 atoms, 245 k-points, 5 steps): 9 s on 16 vCPUs (Intel Xeon).", "Our DFT code, r²SCAN single point with band energies (10 atoms, 245 k-points, bands at 114 k-points): 10 s on 16 vCPUs (Intel Xeon).", "Our DFT code, r²SCAN single point with density of states (10 atoms, 147 k-points, 1,176-point k-mesh for the density of states): 35 s on 4 vCPUs (Intel Xeon).", "Our DFT code, r²SCAN+SOC single point with density of states (10 atoms, 147 k-points, 1,176-point k-mesh for the density of states): 37 s on 16 vCPUs (Intel Xeon).", "Together these used 24 vCPU-minutes."]}}